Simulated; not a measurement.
{"formula": "Sc2Ir2Ga3Ge", "space_group": "Cm", "property": "relaxed structure and formation energy", "method": {"name": "r²SCAN", "program": "dft", "known_error": "On alloys and other crystals with few anions or none in our tests, it missed measured formation enthalpies by 0.05 eV per atom and volumes by 1.5% on average. Its competing phases and elements may have used any of our builds. Put on one zero, their energies agreed within 0.13 meV per atom in nine of ten, but about one magnetic run in fifty ended in another state."}, "notes": ["A learned potential took the relaxation's first steps, and DFT finished it. No distortion of lower symmetry was looked for, except any that an order of spins or orbitals brings, so the crystal may be unstable against one.", "The values with spin–orbit coupling rest on a further run, with no atom moved. All the others leave it out.", "The hull is built from a list of measured and predicted phases of these elements, in the same method. Most of those were relaxed by a learned potential and then loosely by DFT, which in a few left the potential's cell as it was.", "In our tests the cohesive energies of 22 transition metals missed by 0.4 eV per atom on average, and a compound carries its elements' errors in proportion.", "The states at the Fermi level are averaged over about 0.1 eV.", "A label such as Sc1 counts that element's sites, in the structure's order.", "The formation energy is relative to hcp Sc (ferromagnetic in r²SCAN, unlike the real metal; the moments lower that metal by about 40 meV per Sc atom), fcc Ir, α-Ga and diamond Ge.", "Our list of phases has no other structure of this formula, so none was compared."], "structure": {"cell": {"a": 9.737, "b": 4.179, "c": 6.551, "beta": 90.42}, "sites": [["Sc", "2a", 0, 0, 0], ["Sc", "2a", 0.1665, 0, 0.5003], ["Ir", "2a", 0.2859, 0, 0.9987], ["Ir", "2a", 0.8794, 0, 0.5099], ["Ga", "2a", 0.4503, 0, 0.3003], ["Ga", "2a", 0.7105, 0, 0.8036], ["Ga", "2a", 0.7163, 0, 0.2051], ["Ge", "2a", 0.4491, 0, 0.7044]], "relaxed_in": "r²SCAN", "before_relaxation": {"source": "a calculated one from the Open Quantum Materials Database", "space_group": "Cm", "cell": {"a": 9.796, "b": 4.22, "c": 6.578, "beta": 90.42}, "sites": [["Sc", "2a", 0, 0, 0], ["Sc", "2a", 0.1682, 0, 0.5008], ["Ir", "2a", 0.2851, 0, 0.9985], ["Ir", "2a", 0.8816, 0, 0.5093], ["Ga", "2a", 0.4515, 0, 0.2993], ["Ga", "2a", 0.7111, 0, 0.8023], ["Ga", "2a", 0.7157, 0, 0.2057], ["Ge", "2a", 0.4501, 0, 0.7048]]}}, "values": {"formation_energy_eV_per_atom": -0.795, "energy_above_hull_meV_per_atom": 44, "cohesive_energy_eV_per_atom": 5.13, "band_gap_eV": 0.0, "states_at_fermi_level_per_eV_per_atom": 0.48, "unenhanced_sommerfeld_coefficient_mJ_per_K2_per_mol_of_atoms": 1.13, "density_g_per_cm3": 9.42, "volume_Å3_per_atom": 16.66, "magnetic_order": "none", "formation_energy_with_spin_orbit_eV_per_atom": -0.789, "band_gap_with_spin_orbit_eV": 0.0, "states_at_fermi_level_with_spin_orbit_per_eV_per_atom": 0.49, "dimensions_of_bonding": 3, "is_polar": true, "nearest_neighbours_Å": {"Ir–Ge": 2.51, "Ir–Ga": 2.53, "Sc–Ir": 2.78}, "neighbours": {"Sc1": "3 Ir (1 at 2.78 and 2 at 2.95 Å), 2 Ge at 2.89 Å, 8 Ga at 2.91 to 3.25 Å and 2 Sc at 3.65 and 3.66 Å [2 more Ir at 3.41 to 3.55 Å]", "Sc2": "3 Ir (1 at 2.80 and 2 at 2.94 Å), 7 Ga at 2.89 to 3.24 Å, 3 Ge (1 at 3.05 and 2 at 3.27 Å) and 2 Sc at 3.65 and 3.66 Å [2 more Ir at 3.46 to 3.49 Å]", "Ir1": "1 Ge at 2.51 Å, 5 Ga (1 at 2.53, 2 at 2.55 and 2 at 2.58 Å) and 3 Sc (1 at 2.78 and 2 at 2.95 Å)", "Ir2": "2 Ge at 2.54 Å, 4 Ga (2 at 2.54 and 2 at 2.60 Å) and 3 Sc (1 at 2.80 and 2 at 2.94 Å)", "Ga1": "3 Ir (1 at 2.53 and 2 at 2.60 Å), 1 Ge at 2.65 Å, 1 Ga at 2.67 Å and 5 Sc (2 at 2.91, 1 at 3.07 and 2 at 3.24 Å) [2 more Ga at 3.15 Å]", "Ga2": "3 Ir (1 at 2.54 and 2 at 2.55 Å), 1 Ge at 2.62 Å, 1 Ga at 2.63 Å and 5 Sc (2 at 2.91, 1 at 3.09 and 2 at 3.20 Å) [2 more Ge at 3.19 Å]", "Ga3": "3 Ir (1 at 2.54 and 2 at 2.58 Å), 2 Ga at 2.63 and 2.67 Å and 5 Sc (2 at 2.89, 1 at 3.08 and 2 at 3.25 Å) [2 more Ga at 3.15 Å]", "Ge": "3 Ir (1 at 2.51 and 2 at 2.54 Å), 2 Ga at 2.62 and 2.65 Å and 5 Sc (2 at 2.89, 1 at 3.05 and 2 at 3.27 Å) [2 more Ga at 3.19 Å]"}, "shortest_distances_of_other_pairs_Å": {"Ir–Ir": 3.94}, "lowest_mixture_of_other_formulas": [{"formula": "Sc2Ir3Ga9", "space_group": "Cmcm", "share_of_atoms": 0.438, "formation_energy_eV_per_atom": -0.663, "structure_is_by_analogy": true}, {"formula": "ScIrGe", "space_group": "Pnma", "share_of_atoms": 0.307, "formation_energy_eV_per_atom": -1.035, "structure_is_from": "the Materials Project"}, {"formula": "Sc6Ir5Ga7", "space_group": "P6_3/mcm", "share_of_atoms": 0.153, "formation_energy_eV_per_atom": -0.943, "structure_is_from": "OQMD"}, {"formula": "Sc3IrGa3Ge2", "space_group": "P-62m", "share_of_atoms": 0.102, "formation_energy_eV_per_atom": -0.851, "structure_is_from": "Alexandria"}], "energy_above_that_mixture_meV_per_atom": 44}, "notes_on_the_results": {"notes": ["No lower state came from starting with parallel or opposed spins."]}, "run_times": {"relaxation_and_ground_state": ["The learned potential PET-MAD, first guess at the structure, which DFT may not use (8 atoms): 10 s on 4 vCPUs (AMD EPYC).", "r²SCAN single point, 8 runs (8 atoms): from 14 s (240 k-points, light settings) to 42 s (240 k-points, spin-polarised, light settings) on 4 vCPUs, summing to 3.5 min.", "r²SCAN single point, 5 runs: from 16 s (8 atoms, 750 k-points) to 39 s (16 atoms, 144 k-points, spin-polarised, light settings) on 16 vCPUs (AMD EPYC), summing to 2.0 min.", "r²SCAN relaxation, 2 runs (8 atoms, 5 steps): 16 s (288 k-points) and 28 s (750 k-points) on 16 vCPUs (AMD EPYC).", "r²SCAN single point with band energies (8 atoms, 320 k-points, bands at 424 k-points): 20 s on 16 vCPUs (AMD EPYC).", "r²SCAN single point with density of states (8 atoms, 162 k-points, 1,296-point k-mesh for the density of states): 16 s on 16 vCPUs (AMD EPYC).", "r²SCAN+SOC single point with density of states (8 atoms, 162 k-points, 1,296-point k-mesh for the density of states): 48 s on 16 vCPUs (AMD EPYC).", "Together these used 82 vCPU-minutes."]}}